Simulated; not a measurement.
{"formula": "Y2Ga3Ge", "space_group": "Pmm2", "property": "relaxed structure and formation energy", "method": {"name": "r²SCAN", "program": "dft", "known_error": "On alloys and other crystals with few anions or none in our tests, it missed measured formation enthalpies by 0.05 eV per atom and volumes by 1.5% on average. Its competing phases and elements may have used any of our builds. Put on one zero, their energies agreed within 0.13 meV per atom in nine of ten, but about one magnetic run in fifty ended in another state."}, "notes": ["A learned potential took the relaxation's first steps, and DFT finished it. No distortion of lower symmetry was looked for, except any that an order of spins or orbitals brings, so the crystal may be unstable against one.", "The hull is built from a list of measured and predicted phases of these elements, in the same method. Most of those were relaxed by a learned potential and then loosely by DFT, which in a few left the potential's cell as it was.", "In our tests the cohesive energies of 22 transition metals missed by 0.4 eV per atom on average, and a compound carries its elements' errors in proportion.", "The states at the Fermi level are averaged over about 0.1 eV.", "A label such as Y1 counts that element's sites, in the structure's order.", "The formation energy is relative to hcp Y (ferromagnetic in r²SCAN, unlike the real metal; the moments lower that metal by about 40 meV per Y atom), α-Ga and diamond Ge.", "Our list of phases has no other structure of this formula, so none was compared."], "values": {"formation_energy_eV_per_atom": -0.758, "energy_above_hull_meV_per_atom": 0, "cohesive_energy_eV_per_atom": 4.2, "band_gap_eV": 0.0, "states_at_fermi_level_per_eV_per_atom": 0.29, "unenhanced_sommerfeld_coefficient_mJ_per_K2_per_mol_of_atoms": 0.69, "density_g_per_cm3": 6.19, "volume_Å3_per_atom": 20.55, "magnetic_order": "none", "dimensions_of_bonding": 3, "is_polar": true, "nearest_neighbours_Å": {"Ga–Ga": 2.38, "Ga–Ge": 2.41, "Y–Ga": 3.14, "Y–Ge": 3.15}, "neighbours": {"Y1": "4 Ge at 3.15 Å and 8 Ga (2 at 3.16, 2 at 3.17 and 4 at 3.18 Å)", "Y2": "10 Ga (4 at 3.14, 2 at 3.15 and 4 at 3.18 Å) and 2 Ge at 3.16 Å", "Ga1": "1 Ga at 2.39 Å, 2 Ge at 2.43 Å and 6 Y (4 at 3.14 and 2 at 3.17 Å)", "Ga2": "3 Ga (2 at 2.38 and 1 at 2.39 Å) and 6 Y (2 at 3.16 and 4 at 3.18 Å)", "Ga3": "2 Ga at 2.38 Å, 1 Ge at 2.41 Å and 6 Y (2 at 3.15 and 4 at 3.18 Å)", "Ge": "3 Ga (1 at 2.41 and 2 at 2.43 Å) and 6 Y (4 at 3.15 and 2 at 3.16 Å)"}, "lowest_mixture_of_other_formulas": [{"formula": "Y3Ga4Ge2", "space_group": "C2/m", "share_of_atoms": 0.75, "formation_energy_eV_per_atom": -0.75, "structure_is_from": "Alexandria"}, {"formula": "YGa2", "space_group": "P6/mmm", "share_of_atoms": 0.25, "formation_energy_eV_per_atom": -0.773, "structure_is_from": "the Materials Project"}], "energy_above_that_mixture_meV_per_atom": -2}, "structure": {"cell": {"a": 4.111, "b": 4.164, "c": 7.204}, "sites": [["Y", "1a", 0, 0, 0], ["Y", "1b", 0, 0.5, 0.4944], ["Ga", "1c", 0.5, 0, 0.3353], ["Ga", "1c", 0.5, 0, 0.6672], ["Ga", "1d", 0.5, 0.5, 0.8262], ["Ge", "1d", 0.5, 0.5, 0.1613]], "relaxed_in": "r²SCAN", "before_relaxation": {"source": "a calculated one, made by putting other elements into a structure from the Materials Project or the Crystallography Open Database and relaxing it with the learned potential PET-OMat", "space_group": "Pmm2", "cell": {"a": 4.11, "b": 4.209, "c": 7.263}, "sites": [["Y", "1a", 0, 0, 0], ["Y", "1b", 0, 0.5, 0.4944], ["Ga", "1c", 0.5, 0, 0.3348], ["Ga", "1c", 0.5, 0, 0.6667], ["Ga", "1d", 0.5, 0.5, 0.8261], ["Ge", "1d", 0.5, 0.5, 0.1617]]}}, "notes_on_the_results": {"notes": ["The relaxed crystal is itself among the listed phases, one from Alexandria.", "No lower state came from starting with parallel spins."]}, "run_times": {"relaxation_and_ground_state": ["r²SCAN single point, 5 runs (6 atoms): from 6 s (280 k-points, light settings) to 13 s (720 k-points) on 4 vCPUs, summing to 50 s.", "r²SCAN relaxation, 2 runs (6 atoms): 19 s (300 k-points, 5 steps) and 31 s (720 k-points, 4 steps) on 4 vCPUs (Intel Xeon).", "r²SCAN single point with band energies (6 atoms, 336 k-points, bands at 308 k-points): 11 s on 16 vCPUs (AMD EPYC).", "Together these used 9.6 vCPU-minutes."]}}